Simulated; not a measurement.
{"formula": "La6IrSn2", "space_group": "P-62m", "property": "Mössbauer parameters", "of": {"nucleus": "193Ir"}, "method": {"name": "r²SCAN", "program": "dft", "known_error": "These runs use the DFT code's usual PAW data, as the ground state did."}, "notes": ["The hyperfine field rests on the calculated magnetic order, leaves out its orbital and dipolar parts, which can be as large, and isn't given as a value. It has hardly been tested at this nucleus, and may be several times off.", "Spin–orbit coupling is left out, which can move the gradients at and beside Ir and Sn. In our tests it moved some heavy elements' by next to nothing, and Bi's in Bi₂Se₃ by over half.", "The gradients are those of the magnetic state, whose order, uneven filling of the orbitals or slight distortion can give a site a gradient or an asymmetry that the structure's symmetry forbids.", "The remaining notes are on the crystal's structure and ground state.", "r²SCAN can give a metal moments that are too large, or that the real one lacks, and can choose the wrong order."], "caution": "The crystal's structure or ground state is in some doubt; see the notes after the results.", "values": {"sites": {"Ir": {"isomer_shift_mm_per_s": 2.29, "quadrupole_splitting_mm_per_s": 2.77, "Vzz_1e21_V_per_m2": 18.0, "asymmetry": 0.07, "Vzz_axis": "along c", "contact_hyperfine_field_T": null}}}, "structure": {"cell": {"a": 8.669, "c": 4.398}, "sites": [["La", "3f", 0.4081, 0, 0], ["La", "3g", 0.7639, 0, 0.5], ["Ir", "1a", 0, 0, 0], ["Sn", "2d", "1/3", "2/3", 0.5]], "relaxed_in": "r²SCAN", "starting_structure": "a calculated one from the Alexandria database"}, "ground_state": {"method": "r²SCAN", "program": "dft", "energy_above_hull_meV_per_atom": 55, "magnetic_order": "antiferromagnetic", "kind_of_order_is_decided_in_this_method": false}, "notes_on_the_results": {"notes": ["The parameters are for atoms at rest. Velocities are for the γ ray of 73 keV. The splitting has the sign of eQVzz, for the ground level's tabulated quadrupole moment Q of +751 mb (Stone, IAEA, INDC(NDS)-0833, 2021).", "At Ir the calculation gives a contact hyperfine field of size 7.2 T.", "By Löwdin's projections in the DFT code, Ir's d orbitals hold 8.04 electrons, and dxy + dx²−y² − (dxz + dyz)/2 − dz² is +0.05, with z along the axis of Vzz. These counts move charge from anions to cations, so they compare only between sites with like neighbours, and to about 0.03 electron. A positive imbalance makes Vzz more positive, but uneven p orbitals, which aren't counted, often outweigh it.", "The isomer shift is against Ir metal, from the density at the nucleus by a straight line that is fitted to the measured shifts of 7 sites. So few sites make the known error itself unsure, and five of them are complex ions, which we calculated in salts of our own choice.", "The remaining notes are on the crystal's structure and ground state.", "In its magnetic order, a distortion shifts atoms by up to 0.04 Å, which is averaged out in the structure that is given."]}, "run_times": {"this_property": ["r²SCAN single point with electric field gradients (18 atoms, 330 k-points, spin-polarised): 12 min on 16 vCPUs (Intel Xeon).", "r²SCAN single point with electric field gradients on a coarser k-mesh as a check (18 atoms, 180 k-points, spin-polarised): 8.1 min on 16 vCPUs (Intel Xeon).", "r²SCAN single point, 2 runs (18 atoms, 198 k-points, spin-polarised): 6.4 to 11 min each on 16 vCPUs (AMD EPYC).", "Together these used 10 vCPU-hours."]}}